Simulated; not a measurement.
{"formula": "Cu2CdSnTe4", "space_group": "I-42m", "property": "point defect", "of": {"defect": "Al on Sn's site"}, "method": {"name": "HSE06 supercell at one k-point, with the atoms held where r²SCAN+rVV10 left them after a search in PBEsol, and corrected for its size", "program": "VASP 6.6.1, with our DFT code for the band gap and the permittivities, and pydefect 0.10.1 for the correction", "known_error": "Only two deep acceptors' levels were checked, which were 0.06 and 0.13 eV deeper than measured."}, "notes": ["Only the nearest neighbours are listed, so longer bonds may be left out.", "A shallow level's depth isn't the hybrid's own, since the model takes its mass and permittivity from the study in r²SCAN.", "The remaining notes are on the crystal's structure and ground state.", "r²SCAN+rVV10 puts Cu's and Ag's filled d levels too high, so such a compound's gap is typically 0.6 to 1.1 eV too narrow, and can close.", "With spin–orbit coupling a gap in r²SCAN+rVV10 is usually too narrow, so it needn't be nearer the real one than the gap without."], "caution": "Some of these results are doubtful; see the notes after them.", "structure": {"cell": {"a": 6.218, "c": 12.299}, "sites": [["Cu", "4d", 0, 0.5, 0.25], ["Cd", "2a", 0, 0, 0], ["Sn", "2b", 0, 0, 0.5], ["Te", "8i", 0.2479, 0.2479, 0.358]], "relaxed_in": "r²SCAN+rVV10", "starting_structure": "a calculated one from the Materials Project"}, "values": {"host_band_gap_eV": 0.71, "stable_charges": [0, -1], "transition_levels": [{"charges": "0/-1", "above_valence_band_eV": 0.04, "below_conduction_band_eV": 0.67, "kind": "shallow acceptor"}]}, "ground_state": {"method": "r²SCAN+rVV10", "program": "our DFT code", "energy_above_hull_meV_per_atom": 12, "magnetic_order": "none"}, "notes_on_the_results": {"notes": ["Charges from +1 to −1 were calculated, in a supercell of 48 atoms whose images lie 11.6 Å apart. There, at one mean-value k-point, away from Γ, VASP relaxed six defect structures with PBEsol, and then, with r²SCAN+rVV10, the best at each charge that the defect held. A relaxation stops, often at its first step in the second functional, once it is predicted to gain under 4 meV more in the first or 8 meV in the second, and that gain is counted. One that runs out of steps may have up to 50 meV left. The size correction (after Kumagai and Oba) uses a static permittivity of 12.9 to 13.7 by axis, from our DFT code's perturbation theory with r²SCAN. That functional gives this crystal a direct gap of only 0.21 eV, so the permittivity is a rough one, from a coarse k-mesh that avoids the points of high symmetry.", "VASP then ran HSE06 on two of the defect's structures and on the perfect cell, with the atoms held. Those are the states that were stable in r²SCAN or might become so, and the hybrid hasn't tested any other charge. The valence-band top is the perfect cell's highest level, moved by r²SCAN's step from its k-point to the true top, and the gap of 0.7 eV is HSE06's by our DFT code. Spin–orbit coupling is left out, and may narrow that gap by up to a few tenths of an eV.", "As the Fermi level rises through the gap, the defect's charge goes from 0 to −1. (0/−1) is shallow: no deeper state of its hole was found, and a hydrogen-like model with a calculated band mass of 0.45 free-electron masses binds it by roughly 0.036 eV. No positive state was found to be stable in the gap.", "Counting from the valence-band top, the study from r²SCAN+rVV10's energies, in the same gap, has (0/−1) shallow, about 0.036 eV from the valence-band top by a hydrogen-like model.", "At a charge of −1, it has 4 Te at 2.63 Å, where Sn had 4 Te at 2.79 Å.", "In HSE06 some of the charge is in a band at a charge of 0, so that state is left out.", "These further numbers aren't settled. A state at a charge of 0 isn't counted, since some of the charge is in a band. If it is counted, then by HSE06's own states, at 0 and −1, (0/−1) lies 0.10 eV above the valence-band top. The energy of so spread a hole depends on the cell. At its one k-point, the perfect crystal's highest filled level lies 0.13 eV below the valence-band top, and the hole gains up to 0.09 eV by exchange with itself."]}, "run_times": {"this_property": ["Our DFT code, r²SCAN single point, 2 runs (8 atoms): 9 s (36 k-points) and 13 s (144 k-points) on 4 vCPUs (AMD EPYC).", "Our DFT code, r²SCAN single point with band energies, 4 runs (8 atoms): from 9 s (5×5×5 k-mesh, bands at 3 k-points) to 23 s (5×5×5 k-mesh, bands at 61 k-points) on 4 vCPUs (AMD EPYC), summing to 54 s.", "Our DFT code, HSE06 single point with band energies, 2 runs (8 atoms, 75 k-points): 79 s (bands at 2 k-points) and 1.8 min (bands at 3 k-points) on 16 vCPUs (AMD EPYC).", "Our DFT code, HSE06 single point (8 atoms, 75 k-points): 40 s on 16 vCPUs (AMD EPYC).", "Our DFT code, r²SCAN DFPT permittivity and Born charges with their ground state (8 atoms, 32 k-points): 8.8 min on 4 vCPUs (AMD EPYC).", "Our DFT code, r²SCAN DFPT Γ-point phonons with their ground state (8 atoms, 32 k-points): 29 min on 4 vCPUs (AMD EPYC).", "pydefect, finite-size charge corrections, 6 runs: 2 to 3 s each on 4 vCPUs (AMD EPYC), summing to 14 s.", "Its runs, timed or not, include those on the perfect crystal, and the semilocal search for the defect's structures."]}}